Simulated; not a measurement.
{"formula": "MgNiSi2O6", "space_group": "Pbca", "property": "magnetic ground state among collinear orders", "method": {"name": "r²SCAN+U (U = 2.4 eV on Ni)", "program": "dft", "known_error": "On oxides and halides with a U in our tests, it told rightly whether a magnet has a net moment or is an antiferromagnet in 158 of 184, missed measured ordered moments by 0.3 μB on average, and gave an order to 10 of 11 that really have none. Its competing phases and elements may have used any of our builds. Put on one zero, their energies agreed within 0.13 meV per atom in nine of ten, but about one magnetic run in fifty ended in another state."}, "notes": ["The moments are spins alone, and a site's is that within a sphere whose radius is about 0.4 of its atom's shortest bond.", "A label such as O1 counts that element's sites, in the structure's order.", "In our tests on oxides of divalent Mn or Ni, the gap in r²SCAN with a U was mostly too narrow, by up to 1.8 eV."], "caution": "Some of these results are doubtful; see the notes after them.", "structure": {"cell": {"a": 5.169, "b": 18.217, "c": 8.807}, "sites": [["Mg", "8c", 0.1343, 0.1234, 0.1539], ["Ni", "8c", 0.1448, 0.1233, 0.5095], ["Si", "8c", 0.052, 0.7282, 0.658], ["Si", "8c", 0.2071, 0.0273, 0.8368], ["O", "8c", 0.0347, 0.6832, 0.1597], ["O", "8c", 0.0443, 0.6891, 0.4958], ["O", "8c", 0.0987, 0.553, 0.6948], ["O", "8c", 0.1675, 0.1972, 0.7233], ["O", "8c", 0.1858, 0.5669, 0.9852], ["O", "8c", 0.2023, 0.562, 0.338]], "relaxed_in": "r²SCAN+U (U = 2.4 eV on Ni)", "starting_structure": "a calculated one from the Materials Project"}, "values": {"magnetic_order": "antiferromagnetic", "kind_of_order_is_decided_in_this_method": false, "net_moment_μB_per_formula_unit": 0.0, "site_moments_μB": {"Ni": [1.7, -1.7], "O1": [0.04, -0.04], "O2": [0.03, -0.03], "O6": [0.04, -0.04]}, "list_of_orders": [{"order": "the ground state's order (spins opposed in all of the Ni–Ni pairs at 4.74 Å and all at 4.96 Å)", "energy_meV_per_magnetic_atom": -0.9}, {"order": "spins opposed in all of the Ni–Ni pairs at 4.74 Å and none at 4.96 Å", "energy_meV_per_magnetic_atom": -0.8}, {"order": "spins opposed in all of the Ni–Ni pairs at 4.74 Å and half at 4.96 Å", "energy_meV_per_magnetic_atom": -0.7}, {"order": "spins opposed in 3/4 of the Ni–Ni pairs at 4.74 Å and 3/4 at 4.96 Å", "energy_meV_per_magnetic_atom": -0.6}, {"order": "parallel spins", "energy_meV_per_magnetic_atom": 0}]}, "ground_state": {"method": "r²SCAN+U", "program": "dft", "energy_above_hull_meV_per_atom": 12}, "notes_on_the_results": {"notes": ["By their coarse meshes of k-points, the list's energies can be several meV off.", "The lowest orders that were compared lie within 1 meV per magnetic atom of each other, so in this method the crystal would order only below about 10 K, if at all, unless other pairs of spins couple more strongly.", "The magnetic order is undecided, since the lowest states are too close to rank with confidence. One of them has a net moment of 0.5 μB per formula unit, and the values are for another. Spins are opposed in all of the Ni–Ni pairs at 4.74 Å and in all at 4.96 Å. The spins form (100) layers 1.1 to 1.5 Å apart, two up and two down.", "This is the lowest state found from 31 collinear starts. The list's distances and energies, per Ni, are from rougher runs with fewer k-points, on the structure relaxed from parallel spins. With the full k-points, and relaxed only where that promised a gain, this state lies 0.9 meV per Ni below parallel spins. Relaxing this order promised next to no gain, so its structure is the one to which the parallel start relaxed. The gap depends on the order: in r²SCAN+U and on the same k-points, another state, with a net moment of 0.5 μB per formula unit, has a gap that is 0.13 eV narrower. In the rougher runs, an opposed order at −0.9 meV per Ni has a gap in r²SCAN+U that is 0.25 eV wider than parallel spins'. The list leaves out further states, from −0.6 up."]}}